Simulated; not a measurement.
{"formula": "SrHPO3·H2O", "space_group": "P2_1/c", "property": "spin–orbit splittings at the band edges", "method": {"name": "r²SCAN with spin–orbit coupling", "program": "dft", "known_error": "In our tests on 11 semiconductors with no atom heavier than tellurium, r²SCAN's split-off energies were typically 5% under the measured ones (in Carrier and Wei, arXiv:cond-mat/0403409), while its gaps are usually too narrow, and its spin splittings have had only one test against measurement (Sakano et al., arXiv:1205.3005)."}, "notes": ["The bands, and so the gap, were made self-consistent with spin–orbit coupling, with no atom moved.", "The crystal has an inversion, which with time reversal keeps every level twofold, so no band's spins are split.", "Coordinates of k are in the reciprocal axes of the conventional cell.", "The remaining notes are on the crystal's structure and ground state.", "The gap in r²SCAN+rVV10 is typically 20 to 30% too narrow, by our tests."], "structure": {"cell": {"a": 7.387, "b": 7.031, "c": 8.178, "beta": 107.97}, "sites": [["Sr", "4e", 0.1284, 0.1464, 0.3414], ["H", "4e", 0.3052, 0.0476, 0.7242], ["H", "4e", 0.4001, 0.7453, 0.5005], ["H", "4e", 0.4942, 0.1233, 0.7022], ["P", "4e", 0.2302, 0.6599, 0.5069], ["O", "4e", 0.0725, 0.6891, 0.9564], ["O", "4e", 0.1818, -0.0017, 0.8716], ["O", "4e", 0.269, 0.5905, 0.6904], ["O", "4e", 0.3546, 0.1319, 0.6522]], "relaxed_in": "r²SCAN+rVV10", "starting_structure": "a measured one from the Crystallography Open Database"}, "values": {"r²SCAN_gap_without_the_coupling_eV": 6.54, "r²SCAN_gap_with_the_coupling_eV": 6.54, "valence_top_at": "zone-boundary point k = (0.5, 0, 0)", "conduction_bottom_at": "Γ", "valence_spin_splitting_meV": 0, "valence_spin_splitting_coefficient_α_eV_Å": 0, "conduction_spin_splitting_meV": 0, "conduction_spin_splitting_coefficient_α_eV_Å": 0}, "ground_state": {"method": "r²SCAN+rVV10", "program": "dft", "energy_above_hull_meV_per_atom": 28, "magnetic_order": "none"}, "notes_on_the_results": {"notes": ["Without the coupling, neither edge is a threefold level that lies clear of the other bands, so no split-off energy is given."]}, "run_times": {"this_property": ["r²SCAN single point (36 atoms, 24 k-points): 14 s on 4 vCPUs (AMD EPYC).", "r²SCAN single point (36 atoms, 96 k-points): 11 s on 16 vCPUs (AMD EPYC).", "r²SCAN single point with band energies, 2 runs (36 atoms, 24 k-points): 10 s (bands at 20 k-points) and 16 s (bands at 85 k-points) on 16 vCPUs (AMD EPYC).", "r²SCAN+SOC single point with band energies (36 atoms, 24 k-points, with a search for the band edges over many further k-points): 28 s on 16 vCPUs (AMD EPYC).", "Together these used 18 vCPU-minutes."]}}